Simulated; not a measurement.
{"material": "amorphous Ta₂₀Te₈₀ oxide", "nominal_atomic_percent": {"O": 67.74, "Ta": 6.45, "Te": 25.81}, "how_its_cells_were_made": "The learned potential PET-MAD-S 1.6 cooled 6 melts of about 98 atoms (starting temperature 2600 to 3300 K) at 57 to 72 K/ps, with its pressure corrected to DFT's, to 45% of their starting temperature, and then to 300 K in a few ps. VASP, in r²SCAN+rVV10 without spin, then relaxed each glass's atoms and volume at 0 K. Springs kept the hot anions from pairing. So fast a quench leaves more disorder than a real glass has, and the composition may really crystallise or unmix.", "cell": "Number 6 of 6. One cell's values scatter about the glass's.", "atoms_in_the_cell": {"O": 67, "Ta": 6, "Te": 26}, "structure": {"method": "A learned potential's quench, last relaxed in r²SCAN+rVV10 by our DFT code.", "cubic_cell_side_angstrom": 11.492, "positions_angstrom": {"O": [[8.96, 7.33, 9.7], [10.42, 4.47, 1.31], [6.69, 5.03, 1.84], [8.56, 9.89, 10.46], [7.29, 0.4, 0.59], [2.56, 7.07, 2.46], [5.61, 10.43, 5.91], [3.46, 6.92, 5.95], [8.94, 6.69, 2.18], [3.37, 0.92, 0.47], [0.6, 1.06, 0.3], [5.45, 5.15, 6.27], [9.18, 1.89, 3.71], [1.25, 5.94, 6.63], [11.18, 8.92, 10.23], [6.37, 1.91, 2.74], [2.21, 10.56, 10.36], [10.13, 11.03, 5.92], [7.05, 6.5, 4.33], [8.53, 5.02, 10.89], [7.15, 5.75, 8.29], [1.13, 9.62, 8.11], [5.18, 7.47, 2.68], [5.03, 10.05, 3.22], [1.98, 10.98, 2.53], [2.01, 1.56, 9.58], [3.02, 4.01, 10.23], [6.91, 7.23, 0.39], [0.58, 4.18, 10.59], [6.22, 8.04, 9.67], [9.44, 2.24, 6.52], [10.91, 6.62, 5.02], [10.05, 8.99, 3.56], [9.34, 11.05, 2.04], [6.12, 7.83, 6.68], [5.87, 5.05, 10.64], [0.05, 6.3, 2.6], [5.07, 10.51, 10.29], [6.71, 2.52, 7.46], [11.18, 2.26, 9.16], [0.15, 1.4, 2.73], [9.7, 0.79, 10.97], [1.28, 8.67, 4.24], [7.36, 11.41, 3.86], [8.87, 7.06, 6.57], [7.49, 8.85, 2.42], [8.05, 4.49, 6.01], [4.31, 8.38, 0.32], [1.24, 6.83, 8.97], [4.03, 4.89, 1.16], [1.72, 0.13, 6.0], [3.71, 2.8, 7.33], [4.69, 1.55, 5.16], [3.54, 11.26, 8.12], [4.93, 1.73, 9.57], [1.91, 3.23, 1.31], [0.07, 9.57, 1.66], [2.99, 4.23, 5.09], [9.3, 0.35, 8.49], [8.5, 2.7, 1.34], [3.29, 8.15, 8.38], [11.33, 3.86, 3.98], [7.69, 9.87, 7.67], [7.91, 2.54, 10.25], [10.42, 4.76, 7.32], [5.37, 3.93, 3.9], [2.8, 1.96, 3.4]], "Ta": [[8.08, 0.99, 2.2], [7.33, 6.28, 10.09], [1.96, 1.27, 1.77], [3.63, 0.28, 10.12], [7.22, 6.3, 6.26], [7.05, 6.88, 2.38]], "Te": [[7.93, 0.59, 10.17], [0.0, 0.58, 10.1], [2.13, 4.76, 0.3], [2.79, 6.38, 7.74], [6.04, 9.09, 11.27], [5.86, 9.48, 7.57], [2.55, 10.24, 6.88], [10.86, 6.58, 6.93], [8.71, 3.63, 7.55], [2.91, 2.28, 5.3], [9.47, 3.4, 11.35], [1.64, 8.62, 9.78], [5.19, 3.2, 8.4], [8.68, 0.28, 6.68], [1.4, 3.31, 9.09], [4.39, 5.52, 4.77], [9.57, 9.02, 9.14], [3.74, 8.62, 2.21], [5.6, 4.0, 0.7], [9.57, 9.14, 1.75], [6.58, 9.75, 4.22], [1.26, 6.73, 4.02], [0.34, 10.2, 3.44], [10.0, 5.17, 2.99], [10.95, 2.05, 4.35], [6.28, 2.45, 4.54]]}}, "density": {"method": "The volume that VASP's r²SCAN+rVV10 gave after the learned potential's quench.", "known_error": "It was 4% from the measured density (root mean square) in 45 oxide glasses and dense films.", "g_per_cm3": 5.99}, "thermal_conductivity": {"method": "Calculated by the harmonic theory of Allen and Feldman, in r²SCAN+rVV10 without spin, by our plane-wave PAW DFT code. That relaxed the cell's atoms again at its volume, to 0.003 eV/Å, and found its force constants by perturbation theory, at 500 eV and Γ. They were interpolated to 4×4×4 wavevectors, with the long-ranged forces of the Born charges. A mode's diffusivity sums its couplings to the others by the heat flux, and we gave that sum's delta function a Gaussian's standard deviation of 0.97 meV, which is four spacings of the lower half of the modes. The modes have Bose–Einstein statistics, and the structure is frozen at every temperature. Anharmonicity, the long free paths of sound waves, any electrons' heat and a film's interfaces are left out.", "known_error": "It usually reads low, and it failed its check on films. For about 55 bulk oxide glasses at room temperature, it gave a median 0.8 of the measured value, and 0.65 to 1.1 for eight in ten. About a quarter of those were measured as diffusivities, which we multiplied by our own heat capacities. For 19 oxide and nitride films the median was 0.8 too, but that range was 0.5 to 1.6, and it predicted the changes between one laboratory's films no better than assuming none. In–Zn and In–Ga–Zn oxides read 0.45 to 0.75, and no oxide of Hf or Zr could be checked. Other temperatures are nearly unchecked, and the cold values can be much lower still, as Si₃N₄'s was at 100 K.", "at_300_k_w_per_m_k": 0.54, "along_x_y_and_z_at_300_k_w_per_m_k": [0.529, 0.56, 0.53], "by_temperature_w_per_m_k": {"100 K": 0.3, "150 K": 0.392, "200 K": 0.457, "250 K": 0.505, "300 K": 0.54, "400 K": 0.584, "500 K": 0.609, "600 K": 0.624}}, "dielectric_response": {"method": "Perturbation theory in r²SCAN+rVV10 by our DFT code, on a shifted 2×2×2 mesh, with the ions' part from the harmonic modes at Γ. One soft mode can dominate that part in a cell.", "known_error": "These weren't themselves checked against measurements. In 356 oxide cells both constants were a median 2% above those of a method in VASP, whose static constant erred by about 25% against measured oxides. That one was 1.6 to 1.8 times too high for five of nine films with much La or Zr, and only 0.4 to 0.6 of the four highest measured constants, those of Nb₂O₅, SrTa₂O₆, LaLuO₃ and a bismuth borate.", "electronic_dielectric_constant": 4.63, "static_dielectric_constant": 26.0, "mean_born_charges_e": {"O": -2.35, "Ta": 7.21, "Te": 4.39}}, "run_times": ["r²SCAN+rVV10 relaxation, perturbation theory with a field and Allen–Feldman sums in our DFT code (99 atoms): 684 s on 16 vCPUs (AMD EPYC)."]}